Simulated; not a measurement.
{"formula": "KPbTiCl6", "space_group": "Cc", "property": "band gap", "method": {"name": "HSE06, without phonons or spin–orbit coupling, but for the values that name the coupling", "program": "dft", "known_error": "In our tests on 44 magnetic insulators of 3d metals, HSE06 missed the measured gap, mostly an edge of absorption, by 0.7 eV on average, and was usually too wide."}, "notes": ["The least direct gap is taken within one spin.", "HSE06's band edges were sought on its k-mesh, at points where the ground state's bands lie at or near their edges, and where its own levels pointed to a narrower gap. So a place that symmetry doesn't fix is usually taken from those bands, and is only rough.", "Excitations within a partly filled d shell can absorb light far below this gap.", "That is with the moments along c, and is only an estimate, since a magnet's band edges may be other states in the two methods.", "Coordinates of k are in the reciprocal axes of the conventional cell.", "The remaining notes are on the crystal's structure and ground state.", "r²SCAN+U+rVV10 can choose the wrong magnetic order, or give one to a crystal that really has none.", "A U can give moments to a compound with one d electron that really has none, as it does the metal SrVO₃, and VO₂, whose ions really pair.", "With a U, an order of the d orbitals can distort a crystal far more than it really does."], "caution": "The crystal's structure or ground state is in some doubt; see the notes after the results.", "values": {"band_gap_eV": 2.73, "gap_type": "indirect, but nearly direct", "valence_top_at": "near k = (0.52, 0, 0.1)", "conduction_bottom_at": "near k = (0.29, 0.01, 0.21)", "least_direct_gap_eV": 2.75, "least_direct_gap_at": "near k = (0.45, 0, 0.13)", "band_gap_with_spin_orbit_eV": 2.68, "sizes_of_the_largest_moments_within_atomic_spheres_μB": {"Ti": 0.81}}, "structure": {"cell": {"a": 6.97, "b": 11.838, "c": 11.243, "beta": 90.61}, "sites": [["K", "4a", 0, 0, 0], ["Pb", "4a", 0.0047, 0.3274, 0.2003], ["Ti", "4a", 0.4986, 0.1647, 0.1534], ["Cl", "4a", 0.0762, 0.1724, 0.767], ["Cl", "4a", 0.2099, 0.1179, 0.2644], ["Cl", "4a", 0.2129, 0.4624, 0.7638], ["Cl", "4a", 0.2696, 0.2808, 0.5253], ["Cl", "4a", 0.2795, 0.2779, 0.0274], ["Cl", "4a", 0.4401, 0.0041, 0.0246]], "relaxed_in": "r²SCAN+U+rVV10 (U = 1.4 eV on Ti)", "starting_structure": "a calculated one from the Alexandria database"}, "ground_state": {"method": "r²SCAN+U+rVV10", "program": "dft", "energy_above_hull_meV_per_atom": 14, "band_gap_eV": 1.78, "band_gap_with_spin_orbit_eV": 1.73, "magnetic_order": "ferromagnetic", "kind_of_order_is_decided_in_this_method": false}, "notes_on_the_results": {"notes": ["At their nearest, the two edges' k-points lie 0.22 Å⁻¹ apart.", "Both edges belong to the majority spin.", "The gap with spin–orbit coupling is HSE06's, less the 0.05 eV that the coupling takes from the gap in r²SCAN+U+rVV10 on this structure.", "The remaining notes are on the crystal's structure and ground state.", "The crystal's relaxation moved far from the starting structure.", "The crystal's relaxation began in space group P-31c with 18 atoms in the primitive cell, and didn't keep that symmetry.", "The magnetic order is undecided, since the lowest states are too close to rank with confidence.", "The gap depends on the order: in r²SCAN+U+rVV10 and on the same k-points, another state, with opposed spins and no net moment, has a gap that is 0.07 eV wider."]}, "run_times": {"this_property": ["HSE06 single point with band energies (18 atoms, 18 k-points, bands at 7 k-points, spin-polarised): 2.2 min on 16 vCPUs (Intel Xeon)."]}}